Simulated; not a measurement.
{"formula": "Zr6FeGe2", "space_group": "P-62m", "property": "magnetic ordering temperature, exchange couplings and magnons", "method": {"name": "r²SCAN linear response, with a classical Monte Carlo", "program": "The DFT code and UppASD 6.0.2"}, "notes": ["The spins are turned slightly, with all the electrons free to relax, and the energy is mapped on E = −Σ J e·e over pairs of unit vectors, so a positive J favours parallel spins.", "The Curie–Weiss temperature is much rougher than an ordering temperature, and can have the wrong sign where couplings compete.", "A coupling's neighbours are the number of such pairs that an atom of its first site has, on average.", "An element's sites are numbered as they come in the structure.", "The remaining notes are on the crystal's structure and ground state.", "r²SCAN puts the magnetic metals Cr, Fe and Co too low in energy beside many of their compounds, so one that has been made can seem unstable, most of all where that element is among its competing phases.", "r²SCAN can give a metal moments that are too large, or that the real one lacks, and can choose the wrong order."], "caution": "Some of these results are doubtful; see the notes after them.", "values": {"curie_temperature_K": 148, "mean_field_temperature_K": 287, "curie_weiss_temperature_K": 287, "model_keeps_the_order": true, "magnon_bandwidth_meV": 112, "mean_spins_with_what_they_induce_μB": {"Fe": 2.89}, "chief_couplings": [{"pair": "Fe–Fe", "distance_Å": 3.71, "neighbours": 2, "J_meV": 33.1}, {"pair": "Fe–Fe", "distance_Å": 7.42, "neighbours": 2, "J_meV": -7.8}, {"pair": "Fe–Fe", "distance_Å": 7.47, "neighbours": 6, "J_meV": 4.5}, {"pair": "Fe–Fe", "distance_Å": 11.13, "neighbours": 2, "J_meV": -2.2}, {"pair": "Fe–Fe", "distance_Å": 13.47, "neighbours": 12, "J_meV": -0.7}]}, "structure": {"cell": {"a": 7.473, "c": 3.71}, "sites": [["Zr", "3f", 0.4111, 0, 0], ["Zr", "3g", 0.7525, 0, 0.5], ["Fe", "1a", 0, 0, 0], ["Ge", "2d", "1/3", "2/3", 0.5]], "relaxed_in": "r²SCAN", "starting_structure": "a calculated one from the Alexandria database"}, "ground_state": {"method": "r²SCAN", "program": "dft", "energy_above_hull_meV_per_atom": 68, "magnetic_order": "ferromagnetic", "kind_of_order_is_decided_in_this_method": false}, "notes_on_the_results": {"notes": ["In this calculation it is a metal. The moment on Zr1 (0.21 μB) counts as induced, and not as a spin. Induced moments are by Hirshfeld's partitioning.", "All of one atom's couplings add up to: Fe +74.2 meV. The model fades them out between 12 and 24 Å, and each sum is of the faded ones, though the chief couplings are given whole.", "In the model this order is stable against every small turn, so no spiral, canting or other order lies lower.", "The magnons are from linear spin-wave theory without anisotropy, and the stiffness D of ħω = Dq² is 168 meV Å². That is an exchange stiffness A of 1.1 pJ/m. But the long waves depend too much on distant couplings for that to be given as a value. The higher magnons would be broadened by the electrons' spin flips.", "The response is on a k-mesh of 637 points, with a smearing of 0.1 eV.", "A metal's distant couplings converge slowly. In our test on 142 metals of up to 16 atoms, by the force theorem, a k-mesh 1.5 times as fine, with the couplings faded out by 36 Å, changed the mean-field temperature by a median 1%. It changed those stiffnesses and magnon speeds that we would give as values by a median 3%, and one in ten by over 14%, and it reversed the order's stability against small turns in 9 of the metals.", "The remaining notes are on the crystal's structure and ground state.", "The magnetic order is undecided, since the lowest states are too close to rank with confidence."]}, "run_times": {"this_property": ["r²SCAN single point (9 atoms, 128 k-points, spin-polarised, light settings): 11 s on 4 vCPUs (AMD EPYC).", "r²SCAN single point with exchange couplings (9 atoms, 637 k-points, spin-polarised): 8.8 min on 16 vCPUs (Intel Xeon).", "UppASD, classical Heisenberg Monte Carlo temperature scan with the model's ground state and spin waves (1 spin and 168 couplings per cell, supercells of some thousands of spins): 3.0 min on 2 vCPUs (AMD EPYC).", "Together these used 2.5 vCPU-hours."]}}